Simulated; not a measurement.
{"formula": "Sc5Co4Pd", "space_group": "P4/mmm", "property": "relaxed structure and formation energy", "method": {"name": "r²SCAN", "program": "dft", "known_error": "On magnetic metals in our tests, it missed measured formation enthalpies by 0.08 eV per atom and volumes by 2% on average. Its competing phases and elements may have used any of our builds. Put on one zero, their energies agreed within 0.13 meV per atom in nine of ten, but about one magnetic run in fifty ended in another state."}, "notes": ["A learned potential took the relaxation's first steps, and DFT finished it. No distortion of lower symmetry was looked for, except any that an order of spins or orbitals brings, so the crystal may be unstable against one.", "The hull is built from a list of measured and predicted phases of these elements, in the same method. Most of those were relaxed by a learned potential and then loosely by DFT, which in a few left the potential's cell as it was.", "In our tests the cohesive energies of 22 transition metals missed by 0.4 eV per atom on average, and a compound carries its elements' errors in proportion.", "The states at the Fermi level are averaged over about 0.1 eV.", "A label such as Sc1 counts that element's sites, in the structure's order.", "The formation energy is relative to hcp Sc (ferromagnetic in r²SCAN, unlike the real metal; the moments lower that metal by about 40 meV per Sc atom), ferromagnetic fcc Co (lower in r²SCAN than its usual form) and fcc Pd (ferromagnetic in r²SCAN, unlike the real metal; the moments lower that metal by about 10 meV per Pd atom).", "Our list of phases has no other structure of this formula, so none was compared.", "r²SCAN puts the magnetic metals Cr, Fe and Co too low in energy beside many of their compounds, so one that has been made can seem unstable, most of all where that element is among its competing phases. In our tests, the formation energies of CoSb, Co₂P, Zr₂Co, HfCo₂, FeGe, FeSi and Cr₃Si lay about 0.1 to 0.2 eV per atom above measured ones, but those of Pt's alloys with Cr or Fe (CrPt₃, FePt, FePt₃ and Fe₃Pt) lay about as far below.", "r²SCAN can give a metal moments that are too large, or that the real one lacks, and can choose the wrong order."], "values": {"formation_energy_eV_per_atom": -0.432, "energy_above_hull_meV_per_atom": 4, "cohesive_energy_eV_per_atom": 4.75, "band_gap_eV": 0.0, "states_at_fermi_level_per_eV_per_atom": 0.36, "unenhanced_sommerfeld_coefficient_mJ_per_K2_per_mol_of_atoms": 0.84, "density_g_per_cm3": 5.88, "volume_Å3_per_atom": 16.0, "magnetic_order": "ferromagnetic", "kind_of_order_is_decided_in_this_method": true, "net_moment_μB_per_formula_unit": 1.28, "dimensions_of_bonding": 3, "is_polar": false, "nearest_neighbours_Å": {"Sc–Co": 2.69, "Sc–Pd": 2.83}, "neighbours": {"Sc1": "8 Co at 2.74 Å and 6 Sc (2 at 3.11 and 4 at 3.17 Å)", "Sc2": "8 Co (4 at 2.72 and 4 at 2.77 Å) and 6 Sc (1 at 3.10, 1 at 3.11 and 4 at 3.17 Å)", "Sc3": "4 Co at 2.69 Å, 4 Pd at 2.83 Å and 6 Sc (1 at 3.10, 4 at 3.17 and 1 at 3.46 Å)", "Co1": "8 Sc (4 at 2.72 and 4 at 2.74 Å) and 6 Co (1 at 3.14, 1 at 3.16 and 4 at 3.17 Å)", "Co2": "8 Sc (4 at 2.69 and 4 at 2.77 Å), 5 Co (1 at 3.16 and 4 at 3.17 Å) and 1 Pd at 3.21 Å", "Pd": "8 Sc at 2.83 Å, 4 Pd at 3.17 Å and 2 Co at 3.21 Å"}, "lowest_mixture_of_other_formulas": [{"formula": "Sc3Co2Pd", "space_group": "P4/mmm", "share_of_atoms": 0.6, "formation_energy_eV_per_atom": -0.53, "structure_is_from": "Alexandria"}, {"formula": "ScCo", "space_group": "Pm-3m", "share_of_atoms": 0.4, "formation_energy_eV_per_atom": -0.295, "structure_is_from": "the Materials Project"}], "energy_above_that_mixture_meV_per_atom": 4}, "structure": {"cell": {"a": 3.173, "c": 15.884}, "sites": [["Sc", "1a", 0, 0, 0], ["Sc", "2g", 0, 0, 0.1959], ["Sc", "2g", 0, 0, 0.3911], ["Co", "2h", 0.5, 0.5, 0.099], ["Co", "2h", 0.5, 0.5, 0.298], ["Pd", "1d", 0.5, 0.5, 0.5]], "relaxed_in": "r²SCAN", "before_relaxation": {"source": "a calculated one from the Open Quantum Materials Database", "space_group": "P4/mmm", "cell": {"a": 3.146, "c": 15.856}, "sites": [["Sc", "1a", 0, 0, 0], ["Sc", "2g", 0, 0, 0.195], ["Sc", "2g", 0, 0, 0.3895], ["Co", "2h", 0.5, 0.5, 0.0982], ["Co", "2h", 0.5, 0.5, 0.296], ["Pd", "1d", 0.5, 0.5, 0.5]]}}, "notes_on_the_results": {"notes": ["The relaxed crystal is itself among the listed phases, one from OQMD."]}, "run_times": {"relaxation_and_ground_state": ["The learned potential PET-OMat, first guess at the structure, which DFT may not use (10 atoms): 8 s on 4 vCPUs (AMD EPYC).", "r²SCAN single point, 2 runs (10 atoms, spin-polarised): 17 s (50 k-points) and 41 s (256 k-points, light settings) on 4 vCPUs (AMD EPYC).", "r²SCAN single point, 4 runs (20 atoms, 128 k-points, spin-polarised, light settings): 21 s to 2.2 min each on 16 vCPUs (AMD EPYC), summing to 5.2 min.", "r²SCAN relaxation, 5 runs (spin-polarised): from 14 s (10 atoms, 288 k-points, 5 steps) to 1.8 min (40 atoms, 72 k-points, 5 steps) on 16 vCPUs (AMD EPYC), summing to 3.8 min.", "r²SCAN single point, 5 runs (10 atoms, 256 k-points, light settings): from 9 s to 28 s (spin-polarised) on 4 vCPUs (AMD EPYC), summing to 1.7 min.", "r²SCAN single point, 20 runs (spin-polarised): from 10 s (20 atoms, 128 k-points, light settings) to 96 s (40 atoms, 144 k-points) on 16 vCPUs (AMD EPYC), summing to 7.6 min.", "r²SCAN single point with band energies (10 atoms, 576 k-points, bands at 162 k-points, spin-polarised): 21 s on 16 vCPUs (AMD EPYC).", "Together these used 4.7 vCPU-hours."]}}